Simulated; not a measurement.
{"formula": "Sr2GeO4", "space_group": "Pna2_1", "property": "Bader charges", "method": {"name": "r²SCAN, with Bader's analysis of the density", "program": "our DFT code", "known_error": "In our tests on over 100 crystals, our DFT code's and VASP's mean charges of an element differed by 0.01 e in the median, and by about 0.3 e at most, in perchlorates, where our DFT code's match a calculation with all the electrons."}, "notes": ["A Bader charge is not an oxidation state: in a salt it's usually smaller, and in an alloy it also counts how the atoms share the space.", "Our own script averages the atoms' charges, and gives any maximum of the density on a bond between two like atoms of a non-metal or metalloid to those atoms.", "The remaining notes are on the crystal's structure and ground state.", "The gap in r²SCAN is typically 20 to 30% too narrow, by our tests."], "structure": {"cell": {"a": 14.306, "b": 5.877, "c": 9.936}, "sites": [["Sr", "4a", 0.0442, 0.2237, 0], ["Sr", "4a", 0.1209, 0.203, 0.3672], ["Sr", "4a", 0.1286, 0.728, 0.7721], ["Sr", "4a", 0.2035, 0.7088, 0.142], ["Ge", "4a", 0.0207, 0.2723, 0.6536], ["Ge", "4a", 0.2355, 0.7188, 0.486], ["O", "4a", 0.005, 0.0458, 0.7651], ["O", "4a", 0.0301, 0.4782, 0.2221], ["O", "4a", 0.0433, 0.7865, 0.0051], ["O", "4a", 0.1232, 0.82, 0.5186], ["O", "4a", 0.1364, 0.3313, 0.6134], ["O", "4a", 0.2025, 0.1444, 0.135], ["O", "4a", 0.2038, 0.4652, 0.9305], ["O", "4a", 0.2478, 0.5074, 0.3624]], "relaxed_in": "r²SCAN", "starting_structure": "a calculated one from the Materials Project"}, "values": {"mean_charges_e": {"Sr": 1.63, "Ge": 2.36, "O": -1.41}, "mean_basin_volumes_Å3": {"Sr": 16.8, "Ge": 7.8, "O": 15.7}}, "ground_state": {"method": "r²SCAN", "program": "our DFT code", "energy_above_hull_meV_per_atom": 0, "magnetic_order": "none"}, "run_times": {"this_property": ["Our DFT code, r²SCAN single point with Bader charges (56 atoms, 48 k-points): 49 s on 16 vCPUs (AMD EPYC)."]}}